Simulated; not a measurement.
{"formula": "Ca3SbP", "space_group": "Cmcm", "property": "electric field gradients and quadrupole couplings", "method": {"name": "r²SCAN+rVV10", "program": "dft", "known_error": "In our tests on 74 crystals, 83 quadrupole couplings of various elements lay typically 10% from the measured ones, and within 25% four times in five, though small ones can be far off."}, "notes": ["The gradients are for atoms at rest. Vzz is the tensor's principal value of largest size. A coupling is the size of eQVzz/h, for the isotope's tabulated quadrupole moment Q (Stone, IAEA, INDC(NDS)-0833, 2021). A site's number counts its element's sites in the structure's order.", "Spin–orbit coupling is left out, which can move the gradients at and beside Sb. In our tests it moved some heavy elements' by next to nothing, and Bi's in Bi₂Se₃ by over half.", "The remaining notes are on the crystal's structure and ground state.", "Without spin–orbit coupling, a narrow gap in r²SCAN+rVV10 of a compound of Sb, Te, Hg or Tl can be too wide as well as too narrow."], "caution": "Some of these results are doubtful; see the notes after them.", "structure": {"cell": {"a": 4.317, "b": 13.891, "c": 9.914}, "sites": [["Ca", "4c", 0, 0.0904, 0.25], ["Ca", "8f", 0, 0.3656, 0.0567], ["Sb", "4c", 0, 0.7503, 0.25], ["P", "4a", 0, 0, 0]], "relaxed_in": "r²SCAN+rVV10", "starting_structure": "a calculated one from the Alexandria database"}, "values": {"sites": {"Ca1": {"Vzz_1e21_V_per_m2": -3.0, "asymmetry": 0.6, "isotope": "43Ca", "quadrupole_coupling_size_MHz": 2.96, "highest_NQR_line_MHz": 0.61}, "Ca2": {"Vzz_1e21_V_per_m2": 3.67, "asymmetry": 0.14, "isotope": "43Ca", "quadrupole_coupling_size_MHz": 3.62, "highest_NQR_line_MHz": 0.774}, "Sb": {"Vzz_1e21_V_per_m2": 10.4, "asymmetry": 0.9, "Vzz_axis": "along c", "isotope": "121Sb", "quadrupole_coupling_size_MHz": 136, "highest_NQR_line_MHz": 36.6}, "P": {"Vzz_1e21_V_per_m2": -1.06, "asymmetry": 0.65}}}, "ground_state": {"method": "r²SCAN+rVV10", "program": "dft", "energy_above_hull_meV_per_atom": 29, "magnetic_order": "none"}, "notes_on_the_results": {"notes": ["By Löwdin's projections, Sb's p orbital along the axis of Vzz holds 1.41 electrons, and the two across it 1.45 each on average. These counts move charge from anions to cations, so they compare only between sites with like neighbours, and to about 0.03 electron. In our tests an imbalance of under 0.2 electron followed the gradient poorly.", "Where the asymmetry is near 1, Vzz's sign and axis say little.", "The remaining notes are on the crystal's structure and ground state.", "The crystal lies 29 meV per atom above another structure of this formula, one from Alexandria in space group Pnma."]}, "run_times": {"this_property": ["r²SCAN+rVV10 single point with electric field gradients (10 atoms, 144 k-points): 35 s on 4 vCPUs (Intel Xeon).", "r²SCAN+rVV10 single point (10 atoms, 144 k-points): 48 s on 4 vCPUs (Intel Xeon).", "Together these used 5.5 vCPU-minutes."]}}